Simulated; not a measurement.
{"formula": "CsRbCdSn", "space_group": "P2_1/m", "property": "Mössbauer parameters", "of": {"nucleus": "119Sn"}, "method": {"name": "r²SCAN", "program": "dft", "known_error": "In our tests its isomer shifts missed 27 measured ones by 0.12 mm/s on average, and its splittings were typically a quarter off, and too large for tin(II)."}, "notes": ["The parameters are for atoms at rest. Velocities are for the γ ray of 23.87 keV. The splitting has the sign of eQVzz, for the excited level's tabulated quadrupole moment Q of −132 mb (Stone, IAEA, INDC(NDS)-0833, 2021).", "The isomer shift is against CaSnO₃ or SnO₂, from the density at the nucleus by a straight line that is fitted to the measured shifts of 27 sites. How well it ranks similar crystals hasn't been tested.", "Spin–orbit coupling is left out, which can move the gradients at and beside Sn. In our tests it moved some heavy elements' by next to nothing, and Bi's in Bi₂Se₃ by over half."], "caution": "The crystal's structure or ground state is in some doubt; see the notes after the results.", "values": {"sites": {"Sn": {"isomer_shift_mm_per_s": 2.07, "quadrupole_splitting_mm_per_s": 0.44, "Vzz_1e21_V_per_m2": -4.92, "asymmetry": 0.74, "Vzz_axis": "at 79° to its shortest bond (to Cd)"}}}, "structure": {"cell": {"a": 7.102, "b": 6.832, "c": 7.635, "beta": 106.88}, "sites": [["Cs", "2e", 0.4587, 0.25, 0.82], ["Rb", "2e", 0.8057, 0.25, 0.4934], ["Cd", "2a", 0, 0, 0], ["Sn", "2e", 0.2301, 0.25, 0.2619]], "relaxed_in": "r²SCAN", "starting_structure": "a calculated one from the Open Quantum Materials Database"}, "ground_state": {"method": "r²SCAN", "program": "dft", "energy_above_hull_meV_per_atom": 0, "magnetic_order": "none"}, "notes_on_the_results": {"notes": ["By Löwdin's projections, Sn's valence shell holds 1.66 s and 3.72 p electrons, of which the p orbital along the axis of Vzz holds 1.30 electrons, and the two across it 1.21 each on average. These counts move charge from anions to cations, so they compare only between sites with like neighbours, and to about 0.03 electron. In our tests an imbalance of under 0.2 electron followed the gradient poorly. In a few test crystals an s electron was worth about +3.6 mm/s of shift, and a p electron −0.4.", "The remaining notes are on the crystal's structure and ground state.", "In r²SCAN, a gap as narrow as this crystal's is often half the real one, or less."]}, "run_times": {"this_property": ["r²SCAN single point with electric field gradients (8 atoms, 120 k-points): 24 s on 4 vCPUs (Intel Xeon).", "r²SCAN single point (8 atoms, 120 k-points): 38 s on 4 vCPUs (Intel Xeon).", "Together these used 4.1 vCPU-minutes."]}}